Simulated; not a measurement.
{"formula": "Cs2Al2As2O7", "space_group": "Imm2", "property": "Bader charges", "method": {"name": "r²SCAN, with Bader's analysis of the density", "program": "our DFT code", "known_error": "In our tests on over 100 crystals, our DFT code's and VASP's mean charges of an element differed by 0.01 e in the median, and by about 0.3 e at most, in perchlorates, where our DFT code's match a calculation with all the electrons."}, "notes": ["Sites are numbered by element in the order of the structure's list, and are given only where an element's atoms differ by 0.05 e or more.", "A Bader charge is not an oxidation state: in a salt it's usually smaller, and in an alloy it also counts how the atoms share the space.", "Our own script averages the atoms' charges, and gives any maximum of the density on a bond between two like atoms of a non-metal or metalloid to those atoms.", "The remaining notes are on the crystal's structure and ground state.", "The gap in r²SCAN is typically 20 to 30% too narrow, by our tests."], "structure": {"cell": {"a": 5.485, "b": 10.058, "c": 8.894}, "sites": [["Cs", "2a", 0, 0, 0], ["Cs", "2b", 0, 0.5, 0.1463], ["Al", "4d", 0, 0.162, 0.406], ["As", "4d", 0, 0.2984, 0.7269], ["O", "2a", 0, 0, 0.3429], ["O", "4d", 0, 0.1608, 0.6049], ["O", "8e", 0.2433, 0.2464, 0.8437]], "relaxed_in": "r²SCAN", "starting_structure": "a calculated one from the Materials Project"}, "values": {"mean_charges_e": {"Cs": 0.88, "Al": 2.57, "As": 1.75, "O": -1.48}, "charges_of_unlike_sites_e": {"O1": -1.7, "O2": -1.44, "O3": -1.45}, "mean_basin_volumes_Å3": {"Cs": 36.8, "Al": 3.6, "As": 19.5, "O": 17.7}}, "ground_state": {"method": "r²SCAN", "program": "our DFT code", "energy_above_hull_meV_per_atom": 0, "magnetic_order": "none"}, "run_times": {"this_property": ["Our DFT code, r²SCAN single point with Bader charges (13 atoms, 192 k-points): 30 s on 4 vCPUs (AMD EPYC)."]}}